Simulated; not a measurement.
{"formula": "La2CrN4", "space_group": "Pnma", "property": "Bader charges", "method": {"name": "r²SCAN, with Bader's analysis of the density", "program": "our DFT code", "known_error": "In our tests on over 100 crystals, our DFT code's and VASP's mean charges of an element differed by 0.01 e in the median, and by about 0.3 e at most, in perchlorates, where our DFT code's match a calculation with all the electrons."}, "notes": ["A Bader charge is not an oxidation state: in a salt it's usually smaller, and in an alloy it also counts how the atoms share the space.", "Our own script averages the atoms' charges, and gives any maximum of the density on a bond between two like atoms of a non-metal or metalloid to those atoms.", "The remaining notes are on the crystal's structure and ground state.", "The gap in r²SCAN is typically 20 to 30% too narrow, by our tests."], "structure": {"cell": {"a": 7.3, "b": 5.552, "c": 10.063}, "sites": [["La", "4c", 0.0169, 0.25, 0.1901], ["La", "4c", 0.3452, 0.25, 0.9242], ["Cr", "4c", 0.2745, 0.25, 0.5742], ["N", "4c", 0.0087, 0.25, 0.912], ["N", "4c", 0.2093, 0.25, 0.4086], ["N", "8d", 0.1786, 0.5026, 0.6417]], "relaxed_in": "r²SCAN", "starting_structure": "a calculated one from the Alexandria database"}, "values": {"mean_charges_e": {"La": 1.97, "Cr": 1.74, "N": -1.42}, "mean_basin_volumes_Å3": {"La": 18.8, "Cr": 7.3, "N": 14.3}}, "ground_state": {"method": "r²SCAN", "program": "our DFT code", "energy_above_hull_meV_per_atom": 0, "magnetic_order": "none"}, "run_times": {"this_property": ["Our DFT code, r²SCAN single point with Bader charges (28 atoms, 96 k-points): 18 s on 16 vCPUs (AMD EPYC)."]}}